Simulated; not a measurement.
{"subject": "A step of wet etching: the Si–Si bond of SiH(SiH₃)F–SiH₃, attacked in water by H₂O₂ with HCl, as an oxidant, with 3 further water molecules", "context": "The cluster is a free molecule that stands for one site of silicon, with no lattice to hold it. The etchant is met in the SC-2 clean. Clusters and etchants are crossed systematically, so this needn't be a workable etch, and one step's rate isn't a film's etch rate.", "cluster_smiles": "F[SiH:1]([SiH3])[SiH3:2]", "etchant_smiles": "[OH:3][OH:4].Cl", "numbered_atoms": "1 is the centre, 2 leaves it, and 3 or an atom like it attacks, and parts from 4. Protons on N, O, S and halogens are free to move, so the names are of the starting forms.", "total_charge": 0, "method": {"search": "A learned potential (OrbMol-v2), with a correction for the solvent that we fitted to DFT, searched at random for the complexes, intermediates and saddles, with protons passing directly or by way of the other molecules. It kept only paths on which the named etchant breaks the named bond, though a water may bind the centre too, and which leave the cluster's other bonds whole. So an attack by another of the molecules, on another bond or on a capping group may be faster. Most of that search ran on a quicker network that we taught to copy the potential, which then refined the lowest. All structures are closed shells, so no path by way of radicals, or of the solid's own electrons and holes, was searched.", "structures_and_vibrations": "B3LYP-D4 in PySCF, in a C-PCM continuum of water with SMD's radii (but at least 2 Å for metals), then converged the lowest candidates, followed each saddle downhill to both its ends by relaxations in short steps, and gave the vibrations, by differences of its forces. Its basis is def2-SVP on H to F, and def2-TZVP on heavier atoms without the main groups' f functions, with diffuse functions on N, chalcogens and halogens. Every structure, vibration and energy here is from DFT or beyond. ", "energies": "Final energies are single points by PySCF, in the def2-TZVPD basis with density fitting, in SMD's continuum of water at 25 °C, with SMD18's radii for Br and I and at least 2 Å for each metal. Elements past Kr have def2's scalar-relativistic core potentials, and there is no other relativity, no spin–orbit coupling and no counterpoise correction. The second continuum is C-PCM, with 1.2 times the van der Waals radii (1.32 Å for H, and at least 2.4 Å for metals) and no surface tensions. The values in a vacuum are on the same structures. There most ions with two or more negative charges don't bind their last electrons, which only the basis holds in. CCSD(T) is a composite estimate of its basis limit in a vacuum, with ωB97M-V's solvation energy added: Hartree–Fock in quadruple zeta, MP2's correlation extrapolated from triple and quadruple zeta (both by PySCF), and Psi4's DLPNO-CCSD(T) less its local MP2 in triple zeta, with its normal cut-offs, but for a tight one on pairs and looser ones on triples. The bases are jun-cc-pV(n+d)Z for H, B to F and Al to Cl, cc-pwCVnZ for the d block, and aug-cc-pwCVnZ less its highest diffuse shell for the heavier p block, with core potentials from Cu on. The d block's outer cores and the heavier p block's d shells are correlated, and other cores are frozen. On 14 small reactions of ours, the local approximation was 0.014 eV (0.6% of their mean size) from canonical CCSD(T) on average, and at most 0.04 eV (3%), and bound every complex a little too weakly. ωB97M-V was repeated in def2-QZVPPD, as a check of the basis. Psi4 repeated ωB97M-V as a second code, with PCMSolver's IEF-PCM on the same spheres, in the median of five tilings. It began from PySCF's orbitals in a small basis, and took from PySCF SMD's surface tensions and any core potentials' integrals.", "charges_and_bond_orders": "Charges, Wiberg's bond orders (both in intrinsic atomic orbitals) and frontier levels are ωB97M-V's in SMD. Atoms are numbered by their lines in that point's own structure, and angles are in degrees.", "free_energies": "A free energy adds to each method's energy the zero-point and thermal terms of a rigid rotor and harmonic oscillator, with Grimme's free-rotor entropy for soft modes, at 1 mol/L. Each state is the lowest arrangement that was found for it, with no symmetry number or entropy of conformers, so values are for one bond. Changes of conformer and of hydrogen bonds, the moves of protons away from an intermediate's centre or within the reactants' and products' complexes, and a metal's uptake of water are all taken to be fast.", "barriers_and_rates": "The barrier is the largest rise in free energy along the path, from the separate reactants, their complex, or any intermediate that is reached before that rise's top. B3LYP-D4, with estimated thermal terms, judges which minima off the path are so reached. But where such a minimum seemed deep enough to raise the barrier, and its way in lay within about 30 kJ/mol of that top, ωB97M-V at 25 °C settles it for all methods. Every method's barrier is along the path that is lowest by ωB97M-V, which needn't be its own lowest. Rates are Eyring's, with no tunnelling or recrossing. The continuum is that of pure water at 25 °C at every temperature, which is a rough stand-in for a hot or concentrated bath, and its own entropy is counted in the energy. Bringing molecules together costs a gas's entropy here, so a barrier from the separate reactants probably grows too fast with temperature, by roughly 15 kJ/mol in 100 K, and these rates give no reliable activation energy."}, "known_errors": "These calculations missed their check against measurements, in every method. On 31 measured rates of molecules in water, ωB97M-V's barriers are 13 kJ/mol (17%) off on average, which is over a hundredfold in rate. It orders 49 of 53 clearly different pairs of molecules' rates rightly, but its differences are about as far off as the measured ones are large. Against 19 etch rates of Si, Ge and their compounds, each taken as one site's barrier, it's 27 kJ/mol (30%) off, and orders only 16 of 21 clear pairs rightly, so it doesn't predict selectivities. Its 22 activation energies are 30 kJ/mol (51%) too low on average. No molecule tested an oxidation, fluoride's attack on Si, or any bond of Si or Ge but Si–O, and nothing tested HfO₂, ZrO₂, a low-k film or any III–V compound but AlN. For Si–Si and Si–H bonds, ωB97M-V's barriers are 4 kJ/mol (5%) off on average against five etch rates of silicon, in baths with no oxidant. In our oxidations by peroxides, ωB97M-V is on average 14 kJ/mol (about 12% of the barrier) above CCSD(T) at 100 highest saddles whose O–O is over 1.7 Å, by up to 49, but on average level with it at 292 shorter ones. So a barrier with a long O–O is probably too high, and its choice between two mechanisms with unlike O–O lengths is unreliable. The products' complex is the lowest oxidised form that was found, which may lie further steps beyond the last saddle. In our own tests, three new searches in place of the one, with an earlier and less thorough way of following them up, moved 102 barriers by 4 kJ/mol (6%) on average, 13 of them by over 10, and by at most 26. Converging and vibrating the structures again in a triple-zeta basis on every atom moved 21 smaller cases' barriers by 1.2 kJ/mol (1.4%) on average, and by at most 4. The forces leave out the grid's response. Adding it, on a finer grid, moved 34 structures' free energies by 0.3 kJ/mol on average (0.4% of a typical barrier), and by at most 3.", "separate_reactants": {"about": "The zero of every level is the cluster alone at 1 mol/L, and the etchant together with its waters at 1 mol/L, each in the continuum. That leaves out the coming together of Cl⁻, H₃O⁺ and H₂O₂ from a dilute bath, whose free energy is +42 kJ/mol by ωB97M-V at 1 mol/L, from three waters round each.", "cluster": {"centre": "Si2", "centre's_charge": 0.74, "centre's_neighbours": [{"atoms": "Si2–Si4", "group": "SiH₃, which leaves", "length_ang": 2.352, "bond_order": 0.97, "charge": 0.37}, {"atoms": "Si2–F1", "group": "F", "length_ang": 1.648, "bond_order": 0.59, "charge": -0.6, "hydrogen_bonds_accepted": 0, "angle_from_the_leaving_atom": 108}, {"atoms": "Si2–Si3", "group": "SiH₃", "length_ang": 2.352, "bond_order": 0.97, "charge": 0.37, "angle_from_the_leaving_atom": 114}, {"atoms": "Si2–H5", "group": "H", "length_ang": 1.486, "bond_order": 0.92, "charge": -0.14, "angle_from_the_leaving_atom": 110}], "highest_filled_eV": -9.706, "lowest_empty_eV": 0.716}, "etchant_with_its_waters": {"molecules": "H₂O₂ + Cl⁻ + H₃O⁺ + 2 H₂O", "highest_filled_eV": -9.955}}, "mechanism": "oxidation in several steps", "lowest_path_found": [{"point": "the reactants' complex", "molecules": "Si₃H₇F + H₂O₂ + Cl⁻ + H₃O⁺ + 2 H₂O", "free_energy_at_25_C_kJ_per_mol": {"ωB97M-V": 8.3, "PBE0-D3(BJ)": 11.5, "r²SCAN-D4": 15.2, "LC-ωPBE-D3(BJ)": 7.3, "CCSD(T)": 14.0, "ωB97M-V in C-PCM": 16.4}, "energy_without_thermal_terms_by_ωB97M-V_kJ_per_mol": -39.9, "centre": "Si2", "centre's_charge": 0.69, "centre's_neighbours": [{"atoms": "Si2–Si4", "group": "SiH₃, which leaves", "length_ang": 2.348, "bond_order": 0.97, "charge": 0.37}, {"atoms": "Si2–F1", "group": "F", "length_ang": 1.672, "bond_order": 0.54, "charge": -0.62, "hydrogen_bonds_accepted": 0, "angle_from_the_leaving_atom": 104}, {"atoms": "Si2–Si3", "group": "SiH₃", "length_ang": 2.349, "bond_order": 0.97, "charge": 0.37, "angle_from_the_leaving_atom": 116}, {"atoms": "Si2–H11", "group": "H", "length_ang": 1.479, "bond_order": 0.92, "charge": -0.15, "angle_from_the_leaving_atom": 114}], "imaginary_modes_counted_as_real_per_cm": ["34i"]}, {"point": "saddle 1", "what": "Between the two ends of its descents, Si2–O6 forms and H24 moves from O6 to O9.", "unstable_mode_per_cm": "417i", "that_mode_mostly_changes": ["O6–H24", "O9–H24"], "free_energy_at_25_C_kJ_per_mol": {"ωB97M-V": 59.0, "PBE0-D3(BJ)": 57.5, "r²SCAN-D4": 52.5, "LC-ωPBE-D3(BJ)": 55.5, "CCSD(T)": 70.6, "ωB97M-V in C-PCM": 68.8}, "energy_without_thermal_terms_by_ωB97M-V_kJ_per_mol": 14.1, "note": "By ωB97M-V, with the thermal terms, it lies under a neighbouring minimum, and so is no barrier from that side.", "centre": "Si2", "centre's_charge": 0.74, "centre's_neighbours": [{"atoms": "Si2–Si4", "group": "SiH₃, which leaves", "length_ang": 2.352, "bond_order": 0.96, "charge": 0.34}, {"atoms": "Si2–F1", "group": "F", "length_ang": 1.739, "bond_order": 0.45, "charge": -0.66, "hydrogen_bonds_accepted": 0, "angle_from_the_leaving_atom": 92}, {"atoms": "Si2–Si3", "group": "SiH₃", "length_ang": 2.358, "bond_order": 0.94, "charge": 0.34, "angle_from_the_leaving_atom": 121}, {"atoms": "Si2–O6", "group": "O(O)", "length_ang": 2.053, "bond_order": 0.32, "charge": -0.45, "hydrogen_bonds_accepted": 1, "angle_from_the_leaving_atom": 92}, {"atoms": "Si2–H11", "group": "H", "length_ang": 1.482, "bond_order": 0.91, "charge": -0.16, "angle_from_the_leaving_atom": 119}], "other_changing_bonds": [{"atoms": "O6–H24", "length_ang": 1.262, "bond_order": 0.37}, {"atoms": "O9–H24", "length_ang": 1.164, "bond_order": 0.47}]}, {"point": "intermediate 1", "what": "an adduct", "molecules": "Si₃H₈O₂F⁻ + Cl⁻ + 2 H₃O⁺ + H₂O", "free_energy_at_25_C_kJ_per_mol": {"ωB97M-V": 64.9, "PBE0-D3(BJ)": 64.5, "r²SCAN-D4": 55.6, "LC-ωPBE-D3(BJ)": 65.7, "CCSD(T)": 74.6, "ωB97M-V in C-PCM": 75.2}, "energy_without_thermal_terms_by_ωB97M-V_kJ_per_mol": 13.6, "centre": "Si2", "centre's_charge": 0.76, "centre's_neighbours": [{"atoms": "Si2–Si4", "group": "SiH₃, which leaves", "length_ang": 2.361, "bond_order": 0.94, "charge": 0.34}, {"atoms": "Si2–F1", "group": "F", "length_ang": 1.739, "bond_order": 0.44, "charge": -0.67, "hydrogen_bonds_accepted": 0, "angle_from_the_leaving_atom": 93}, {"atoms": "Si2–Si3", "group": "SiH₃", "length_ang": 2.353, "bond_order": 0.96, "charge": 0.33, "angle_from_the_leaving_atom": 119}, {"atoms": "Si2–O6", "group": "O(O)", "length_ang": 2.009, "bond_order": 0.34, "charge": -0.48, "hydrogen_bonds_accepted": 1, "angle_from_the_leaving_atom": 83}, {"atoms": "Si2–H11", "group": "H", "length_ang": 1.483, "bond_order": 0.91, "charge": -0.17, "angle_from_the_leaving_atom": 121}], "imaginary_modes_counted_as_real_per_cm": ["25i"]}, {"point": "saddle 2", "what": "Between the two ends of its descents, Si2–O5 forms, Si4–O6 forms, Si2–Si4 breaks, O5–O6 breaks and H22 moves from O10 to O5.", "unstable_mode_per_cm": "475i", "that_mode_mostly_changes": ["O5–O6", "Si4–O6"], "free_energy_at_25_C_kJ_per_mol": {"ωB97M-V": 97.1, "PBE0-D3(BJ)": 89.6, "r²SCAN-D4": 61.3, "LC-ωPBE-D3(BJ)": 114.3, "CCSD(T)": 99.6, "ωB97M-V in C-PCM": 108.7}, "energy_without_thermal_terms_by_ωB97M-V_kJ_per_mol": 41.7, "centre": "Si2", "centre's_charge": 0.85, "centre's_neighbours": [{"atoms": "Si2–Si4", "group": "SiH₃, which leaves", "length_ang": 2.428, "bond_order": 0.77, "charge": 0.37}, {"atoms": "Si2–F1", "group": "F", "length_ang": 1.735, "bond_order": 0.44, "charge": -0.66, "hydrogen_bonds_accepted": 0, "angle_from_the_leaving_atom": 87}, {"atoms": "Si2–Si3", "group": "SiH₃", "length_ang": 2.353, "bond_order": 0.95, "charge": 0.33, "angle_from_the_leaving_atom": 120}, {"atoms": "Si2–O5", "group": "OH₂(O)", "length_ang": 2.929, "bond_order": 0.05, "charge": -0.37, "hydrogen_bonds_accepted": 0, "angle_from_the_leaving_atom": 104}, {"atoms": "Si2–O6", "group": "O(O)", "length_ang": 1.83, "bond_order": 0.49, "charge": -0.51, "hydrogen_bonds_accepted": 1, "angle_from_the_leaving_atom": 75}, {"atoms": "Si2–H11", "group": "H", "length_ang": 1.485, "bond_order": 0.9, "charge": -0.18, "angle_from_the_leaving_atom": 122}], "other_changing_bonds": [{"atoms": "Si4–O6", "length_ang": 2.621, "bond_order": 0.14}, {"atoms": "O5–O6", "length_ang": 1.617, "bond_order": 0.77}, {"atoms": "O5–H22", "length_ang": 1.066, "bond_order": 0.58}, {"atoms": "O10–H22", "length_ang": 1.428, "bond_order": 0.25}]}, {"point": "the products' complex", "molecules": "Si₃H₇OF + Cl⁻ + H₃O⁺ + 3 H₂O", "free_energy_at_25_C_kJ_per_mol": {"ωB97M-V": -513.8, "PBE0-D3(BJ)": -485.6, "r²SCAN-D4": -498.6, "LC-ωPBE-D3(BJ)": -502.9, "CCSD(T)": -518.7, "ωB97M-V in C-PCM": -516.5}, "energy_without_thermal_terms_by_ωB97M-V_kJ_per_mol": -574.2, "centre": "Si2", "centre's_charge": 1.23, "centre's_neighbours": [{"atoms": "Si2–Si4", "group": "SiH₃(O), which leaves", "length_ang": 3.122, "bond_order": 0, "charge": 1.01}, {"atoms": "Si2–F1", "group": "F", "length_ang": 1.645, "bond_order": 0.58, "charge": -0.6, "hydrogen_bonds_accepted": 0}, {"atoms": "Si2–Si3", "group": "SiH₃", "length_ang": 2.346, "bond_order": 0.94, "charge": 0.35}, {"atoms": "Si2–O5", "group": "O(Si)", "length_ang": 1.652, "bond_order": 0.72, "charge": -1.0, "hydrogen_bonds_accepted": 1}, {"atoms": "Si2–H11", "group": "H", "length_ang": 1.47, "bond_order": 0.89, "charge": -0.17}]}], "barrier": {"at_25_C_kJ_per_mol": {"ωB97M-V": 97.1, "PBE0-D3(BJ)": 89.6, "r²SCAN-D4": 61.3, "LC-ωPBE-D3(BJ)": 114.3, "CCSD(T)": 99.6, "ωB97M-V in C-PCM": 108.7}, "range_over_the_methods_kJ_per_mol": 53.0, "that_range_as_percent_of_ωB97M-V's_barrier": 55, "by_ωB97M-V_it_runs": "from the separate reactants to saddle 2", "its_parts_by_ωB97M-V_kJ_per_mol": {"energy_in_a_vacuum": 87.2, "the_continuum": -45.5, "zero_point_energy": 2.4, "thermal_enthalpy": -0.3, "minus_T_times_entropy": 53.3}, "the_same_rise_by_the_structures'_B3LYP-D4_kJ_per_mol": 83.8, "the_same_rise_in_repeats_kJ_per_mol": {"ωB97M-V/def2-QZVPPD": 99.8, "ωB97M-V by Psi4": 96.0}}, "rates": [{"celsius": 25, "barrier_by_ωB97M-V_kJ_per_mol": 97.1, "log10_of_the_rate_per_second_with_1_mol_per_L_of_etchant_with_its_parts_together": {"ωB97M-V": -4.2, "PBE0-D3(BJ)": -2.9, "r²SCAN-D4": 2.1, "LC-ωPBE-D3(BJ)": -7.2, "CCSD(T)": -4.7, "ωB97M-V in C-PCM": -6.2}}, {"celsius": 80, "barrier_by_ωB97M-V_kJ_per_mol": 107.4, "log10_of_the_rate_per_second_with_1_mol_per_L_of_etchant_with_its_parts_together": {"ωB97M-V": -3.0, "PBE0-D3(BJ)": -1.9, "r²SCAN-D4": 2.3, "LC-ωPBE-D3(BJ)": -5.6, "CCSD(T)": -3.4, "ωB97M-V in C-PCM": -4.7}}], "another_path": {"mechanism": "oxidation in one step", "points": ["the reactants' complex", {"point": "saddle 3", "what": "Between the two ends of its descents, Si2–O5 forms, Si2–O6 forms, Si4–O6 forms, Si2–Si4 breaks, O5–O6 breaks, H22 moves from O10 to O5 and H24 moves from O6 to O9.", "unstable_mode_per_cm": "484i", "that_mode_mostly_changes": ["O5–O6", "Si4–O6"], "free_energy_at_25_C_kJ_per_mol": {"ωB97M-V": 99.0, "PBE0-D3(BJ)": 92.0, "r²SCAN-D4": 62.7, "LC-ωPBE-D3(BJ)": 116.7, "CCSD(T)": 100.9, "ωB97M-V in C-PCM": 107.7}, "energy_without_thermal_terms_by_ωB97M-V_kJ_per_mol": 44.1, "centre": "Si2", "centre's_charge": 0.85, "centre's_neighbours": [{"atoms": "Si2–Si4", "group": "SiH₃, which leaves", "length_ang": 2.429, "bond_order": 0.77, "charge": 0.37}, {"atoms": "Si2–F1", "group": "F", "length_ang": 1.73, "bond_order": 0.45, "charge": -0.66, "hydrogen_bonds_accepted": 0, "angle_from_the_leaving_atom": 88}, {"atoms": "Si2–Si3", "group": "SiH₃", "length_ang": 2.356, "bond_order": 0.95, "charge": 0.34, "angle_from_the_leaving_atom": 117}, {"atoms": "Si2–O5", "group": "OH₂(O)", "length_ang": 2.903, "bond_order": 0.05, "charge": -0.38, "hydrogen_bonds_accepted": 0, "angle_from_the_leaving_atom": 105}, {"atoms": "Si2–O6", "group": "O(O)", "length_ang": 1.825, "bond_order": 0.49, "charge": -0.51, "hydrogen_bonds_accepted": 1, "angle_from_the_leaving_atom": 74}, {"atoms": "Si2–H11", "group": "H", "length_ang": 1.487, "bond_order": 0.9, "charge": -0.18, "angle_from_the_leaving_atom": 125}], "other_changing_bonds": [{"atoms": "Si4–O6", "length_ang": 2.618, "bond_order": 0.14}, {"atoms": "O5–O6", "length_ang": 1.623, "bond_order": 0.77}, {"atoms": "O5–H22", "length_ang": 1.065, "bond_order": 0.58}, {"atoms": "O10–H22", "length_ang": 1.428, "bond_order": 0.25}]}, "the products' complex"], "barrier_at_25_C_kJ_per_mol": {"ωB97M-V": 99.0, "PBE0-D3(BJ)": 92.0, "r²SCAN-D4": 62.7, "LC-ωPBE-D3(BJ)": 116.7, "CCSD(T)": 100.9, "ωB97M-V in C-PCM": 107.7}}, "net_reaction": {"about": "That bond's reaction with the neutral reagent, between separate molecules in the continuum with no explicit water, each at 1 mol/L but for water, which is pure. The path's own products may differ from these, as by taking up water. Against eight measured equilibria, ωB97M-V's net reactions are 28 kJ/mol (109%) too favourable for the four in which HF replaces a borate's OH, and 6 (47%) off on average for the rest.", "smiles": "F[SiH]([SiH3])[SiH3] + OO >> F[SiH]([SiH3])O[SiH3] + O", "free_energy_at_25_C_kJ_per_mol": {"ωB97M-V": -527.6, "PBE0-D3(BJ)": -500.8, "r²SCAN-D4": -515.2, "LC-ωPBE-D3(BJ)": -516.3, "CCSD(T)": -537.2, "ωB97M-V in C-PCM": -529.8}, "energy_without_thermal_terms_by_ωB97M-V_kJ_per_mol": -545.0}, "starts_in_the_search": 8591, "series": ["Si(SiH₃)–SiH₃, with H or F on the centre, in which what changes is the number of F groups on the centre", "SiH(SiH₃)F–SiH₃ with each etchant"], "structures_ang": {"the separate cluster": ["F -0.343 1.756 -1.430", "Si 0.253 0.349 -0.811", "Si -1.535 -1.158 -0.560", "Si 1.355 0.847 1.206", "H 1.220 -0.153 -1.822", "H -0.989 -2.445 -0.057", "H -2.519 -0.628 0.420", "H -2.216 -1.387 -1.861", "H 1.949 -0.410 1.734", "H 0.391 1.387 2.200", "H 2.435 1.843 0.982"], "the reactants' complex": ["F 2.036 -2.192 0.772", "Si 1.321 -0.687 0.908", "Si 3.110 0.832 0.807", "Si 0.149 -0.776 2.941", "O -2.939 -0.157 0.176", "O -2.932 1.111 0.845", "Cl -0.007 2.017 1.076", "O -1.717 -0.054 -2.166", "O 0.006 1.796 -2.008", "O -0.535 -2.298 -2.600", "H 0.444 -0.659 -0.282", "H 3.187 1.656 2.040", "H 3.014 1.727 -0.374", "H 4.392 0.076 0.694", "H 0.584 0.292 3.874", "H -1.319 -0.671 2.728", "H 0.409 -2.088 3.604", "H -2.636 -0.790 0.855", "H -1.967 1.369 0.864", "H -0.308 2.627 -2.398", "H -1.229 -0.937 -2.343", "H -2.149 -0.113 -1.261", "H -1.014 0.712 -2.130", "H 0.064 1.966 -1.034", "H 0.275 -2.365 -2.067", "H -0.238 -2.393 -3.520"], "saddle 1": ["F -3.410 0.695 -1.290", "Si -1.895 0.938 -0.472", "Si -0.848 1.685 -2.449", "Si -1.769 -1.318 0.182", "O -0.218 1.282 1.871", "O -0.103 1.362 0.436", "Cl 3.629 -0.942 1.993", "O 0.995 -0.588 3.132", "O 1.947 0.276 -0.265", "O 1.386 -1.685 -1.935", "H -2.436 1.927 0.490", "H 0.586 2.053 -2.315", "H -0.945 0.621 -3.488", "H -1.577 2.877 -2.967", "H -0.532 -1.687 0.918", "H -2.932 -1.674 1.045", "H -1.850 -2.187 -1.025", "H 0.538 0.153 2.583", "H 2.492 -0.108 0.475", "H 1.950 -0.747 2.744", "H 0.481 -1.408 3.002", "H 0.053 2.171 2.166", "H 1.712 -0.482 -0.884", "H 0.967 0.771 0.122", "H 0.677 -1.481 -2.566", "H 1.103 -2.506 -1.501"], "intermediate 1": ["F -3.793 0.749 -1.053", "Si -2.143 0.578 -0.528", "Si -2.354 -1.621 0.282", "Si -1.305 0.899 -2.711", "O 0.072 0.699 1.374", "O -0.194 0.542 -0.045", "Cl 3.991 0.894 -0.497", "O 1.157 -1.771 1.852", "O 1.633 -0.974 -0.648", "O 2.111 2.154 1.377", "H -2.233 1.706 0.431", "H -1.962 -1.737 1.715", "H -3.739 -2.157 0.160", "H -1.454 -2.533 -0.480", "H 0.093 0.431 -2.914", "H -2.163 0.184 -3.696", "H -1.343 2.346 -3.068", "H 0.365 -0.205 1.676", "H 2.469 -0.409 -0.649", "H 1.871 -1.810 2.510", "H 0.596 -2.544 2.031", "H 1.239 1.556 1.397", "H 1.639 -1.481 0.211", "H 0.795 -0.280 -0.485", "H 1.870 3.040 1.047", "H 2.780 1.744 0.711"], "saddle 2": ["F -3.637 0.635 -1.285", "Si -2.124 0.547 -0.441", "Si -2.464 -1.646 0.339", "Si -1.065 0.911 -2.595", "O 0.088 0.716 1.472", "O -0.332 0.669 -0.090", "Cl 4.014 0.724 -0.571", "O 1.198 -1.692 1.783", "O 1.624 -0.959 -0.698", "O 2.085 2.205 1.350", "H -2.454 1.668 0.476", "H -1.654 -1.976 1.544", "H -3.894 -1.896 0.674", "H -2.083 -2.621 -0.722", "H 0.406 0.788 -2.747", "H -1.700 -0.055 -3.533", "H -1.452 2.290 -3.000", "H 0.451 -0.204 1.671", "H 2.487 -0.390 -0.694", "H 1.937 -1.755 2.411", "H 0.603 -2.432 1.990", "H 0.931 1.366 1.425", "H 1.592 -1.438 0.187", "H 0.848 -0.309 -0.628", "H 1.859 3.064 0.956", "H 2.737 1.790 0.726"], "the products' complex": ["F -1.037 -2.363 -2.148", "Si -0.157 -1.084 -1.602", "Si 0.533 0.065 -3.527", "Si -2.207 1.097 -0.713", "O -1.238 -0.256 -0.666", "O 2.599 -1.030 1.445", "Cl 1.924 1.158 -0.667", "O 0.208 1.887 1.805", "O 0.512 -0.441 2.817", "O -1.434 -1.744 1.753", "H 0.842 -1.725 -0.735", "H 1.991 -0.091 -3.743", "H -0.170 -0.521 -4.705", "H 0.167 1.500 -3.447", "H -2.891 1.178 0.594", "H -3.200 0.939 -1.803", "H -1.391 2.304 -0.959", "H -2.280 -1.634 2.215", "H 2.499 -0.356 0.725", "H 3.426 -0.800 1.898", "H 0.759 1.778 0.987", "H 0.623 2.608 2.304", "H 1.364 -0.743 2.327", "H 0.360 0.525 2.491", "H -0.269 -0.991 2.446", "H -1.532 -1.258 0.908"], "saddle 3": ["F -3.519 -0.314 -1.341", "Si -2.017 -0.080 -0.515", "Si -2.679 1.802 0.739", "Si -1.008 0.354 -2.682", "O 0.168 0.156 1.381", "O -0.233 0.136 -0.191", "Cl 4.154 -0.057 -0.573", "O 0.968 -2.375 1.629", "O 1.655 -1.562 -0.778", "O 2.271 1.493 1.334", "H -2.073 -1.404 0.160", "H -1.598 2.825 0.786", "H -3.890 2.450 0.162", "H -3.009 1.444 2.148", "H 0.465 0.450 -2.827", "H -1.490 -0.710 -3.604", "H -1.596 1.654 -3.111", "H 0.429 -0.800 1.573", "H 2.555 -1.057 -0.730", "H 0.275 -3.052 1.708", "H 1.615 -2.574 2.327", "H 1.064 0.731 1.361", "H 1.552 -2.074 0.080", "H 0.919 -0.863 -0.706", "H 2.107 2.373 0.956", "H 2.915 1.055 0.716"]}, "run_times": ["search by a learned potential (OrbMol-v2) plus a model of solvation (26 atoms): 840 s on 32 vCPUs (Intel Xeon).", "convergence of saddles, with the descents to their ends, by B3LYP-D4 in C-PCM water, in PySCF, 3 runs (26 atoms): 637 to 1,127 s each on 8 vCPUs (AMD EPYC).", "relaxation of the lowest candidates by B3LYP-D4 in C-PCM water, in PySCF, 5 runs (26 atoms): 90 to 1,116 s each on 8 vCPUs (AMD EPYC, Intel Xeon).", "vibrations by B3LYP-D4 in C-PCM water, in PySCF, 6 runs (26 atoms): 971 to 1,549 s each on 16 vCPUs (AMD EPYC, Intel Xeon).", "def2-TZVPD single points in PySCF, in four functionals in SMD water, and in ωB97M-V also in C-PCM and a vacuum, 12 runs (3 to 26 atoms): 18 to 1,165 s each on 4 vCPUs (AMD EPYC, Intel Xeon).", "search by a learned potential (OrbMol-v2) plus a model of solvation, 3 runs (11 to 15 atoms): 21 to 351 s each on 16 vCPUs (AMD EPYC).", "relaxation of the lowest candidates by B3LYP-D4 in C-PCM water, in PySCF, 5 runs (3 to 15 atoms): 17 to 185 s each on 4 vCPUs (AMD EPYC).", "vibrations by B3LYP-D4 in C-PCM water, in PySCF, 5 runs (3 to 15 atoms): 7 to 344 s each on 4 vCPUs (AMD EPYC).", "search by a learned potential (OrbMol-v2) plus a model of solvation, 2 runs (3 to 4 atoms): 10 to 60 s each on 4 vCPUs (AMD EPYC).", "ωB97M-V/def2-QZVPPD single point in SMD water, in PySCF, 6 runs (26 atoms): 254 to 511 s each on 16 vCPUs (AMD EPYC, Intel Xeon).", "ωB97M-V/def2-QZVPPD single point in SMD water, in PySCF, 2 runs (11 to 15 atoms): 84 to 198 s each on 4 vCPUs (AMD EPYC, Intel Xeon)."]}